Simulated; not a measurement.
{"formula": "MgIn12Sn3", "space_group": "P4/mmm", "property": "plasma frequency and Fermi velocity", "method": {"name": "r²SCAN", "program": "The DFT code and BoltzTraP2 26.3.1", "known_error": "In our tests on 28 metals, its plasma frequencies missed the measured ones by 13% in the median and were mostly too high, most of all in the magnets Fe and FeSn, at 1.7 and 2.6 times the measured."}, "notes": ["BoltzTraP2 interpolated the bands from 2310 irreducible k-points. The sums over the Fermi surface are at 300 K, without spin–orbit coupling. The plasma frequency is Drude's, unscreened. All electrons are taken to have one mean free path λ, which isn't calculated. Correlations that make electrons heavier are left out.", "The remaining notes are on the crystal's structure and ground state.", "r²SCAN puts grey tin, the reference for Sn, about 0.1 eV per atom too far below white tin, the metal (against the real difference in Mehl et al., arXiv:2010.07168). So a metal's formation energy can be about 0.1 eV too high for each Sn atom, as our fit to measured intermetallics also finds, with a wide scatter. That changes its energy above the hull only where elemental Sn is a competing phase."], "values": {"plasma_frequency_eV": 7.37, "rms_fermi_velocity_1e5_m_per_s": 11.2, "resistivity_times_mean_free_path_1e-16_ohm_m2": 10.8, "lowest_plasma_frequency_eV": 6.55, "highest_plasma_frequency_eV": 7.75, "resistivity_times_mean_free_path_along_best_axis_1e-16_ohm_m2": 9.82, "resistivity_times_mean_free_path_along_worst_axis_1e-16_ohm_m2": 13.3}, "structure": {"cell": {"a": 4.539, "c": 20.242}, "sites": [["Mg", "1a", 0, 0, 0], ["In", "1c", 0.5, 0.5, 0], ["In", "1d", 0.5, 0.5, 0.5], ["In", "2h", 0.5, 0.5, 0.2444], ["In", "4i", 0, 0.5, 0.1175], ["In", "4i", 0, 0.5, 0.3719], ["Sn", "1b", 0, 0, 0.5], ["Sn", "2g", 0, 0, 0.2434]], "relaxed_in": "r²SCAN", "starting_structure": "a calculated one from the Alexandria database"}, "ground_state": {"method": "r²SCAN", "program": "dft", "energy_above_hull_meV_per_atom": 69, "magnetic_order": "none"}, "notes_on_the_results": {"notes": ["The plasma frequency is 7.75 eV in the ab plane and 6.55 along c, with a root mean square of 7.37. On their own k-mesh, these sums have 0.43 states per eV and atom at the Fermi level.", "The resistivity times λ is 9.82 × 10⁻¹⁶ Ω m² in the ab plane and 13.3 along c, with a harmonic mean of 10.8."]}, "run_times": {"this_property": ["r²SCAN single point with band energies, 12 runs (16 atoms, 128 k-points): from 11 s (bands at 33 k-points) to 90 s (bands at 1,155 k-points) on 16 vCPUs, summing to 7.2 min.", "BoltzTraP2, band interpolation and Boltzmann transport, 6 runs (16 atoms): from 12 s (14 bands, 33 irreducible k-points) to 57 s (15 bands, 2,310 irreducible k-points) on 4 vCPUs (Intel Xeon), summing to 2.5 min.", "Together these used 2.1 vCPU-hours."]}}